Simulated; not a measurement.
{"material": "CuZn(110) on Ti-ended Ti₃SiC₂(0001) (312 MAX structure)", "family": "metal films on conducting carbides and nitrides", "design": {"metal": "CuZn(110)", "substrate": "Ti3SiC2(0001):Ti"}, "interface": "CuZn(110) on Ti-ended Ti₃SiC₂(0001) (312 MAX structure)", "metal_structure": "caesium chloride", "model": "A clean film on a clean face, at 0 K. It is strained to a common cell with at least six of its atoms to a layer, and never to a smaller one or a multiple of that, even where the two lattices match, so it usually meets the face at many different sites. The work of adhesion is the work to part them, or twice the metal's surface energy if that is less. The contact angle follows from it by the Young–Dupré equation.", "method": "r²SCAN+rVV10 with PAW at 450 eV, in the DFT code. The learned potential PET-MAD searched for the face's reconstruction and the film's placing, and DFT relaxed the lowest that it found, with the ceramic's lower half held and the film's outer layers rigid. There is no dipole correction. Each material's crystal and surface energy, and an insulator's band edges, were calculated once beforehand, and aren't among this design's timed runs.", "check_against_measurements": {"summary": "The work of adhesion was compared with published wetting, mostly read at second hand (Samsonov 1980, Xiao 1996, Nicholas 1998, Frage 2002, and others). Nearly all is of liquid drops, whose works were divided by 0.78, the median ratio of the liquids' measured tensions to the calculated surface energies. Only six pairs on these crystals were scored, too few for a verdict. Changes between Ag, Cu, Co and Ni on TiN were 0.89 J/m² off, against 1.68 for predicting none. The one change of substrate was 2.7 J/m² off, against a single doubtful angle for Co on ZrN, so the least change is supported only for a change of metal. On TiN and TiC, Ag, Cu, Co and Sn came out 0.5 to 1.2 J/m² too high. Pairs that reacted in the laboratory or were disputed were left out, though some are allowed here, such as Co on TiC. The angle was not scored, and the height is unchecked. Those six are all on the rock salt structure. Two that were found later, Cu on Mo₂C and Ag on Ti₂SnC, were missed by 0.1 and 0.2 J/m². The second was calculated to wet fully, so its value is just twice silver's surface energy. The other structures are unchecked, as are films of Sb, Bi and compounds.", "properties": {"work of adhesion": {"bar": "missed, with an error in a change of 1.30 J/m² where at most 0.45 was allowed, on 4 independent changes where 8 were needed", "least_change_taken_as_resolved": "1.5 J/m²"}}}, "warnings": ["This face's ending names its highest atoms, or an ionic crystal's highest cation, which needn't make up its whole outer plane.", "The film is perfectly ordered, and none of its elements is let gather at a face. Its contact angle is only formal."], "caution": "Some of these results are doubtful; see the notes after them.", "work_of_adhesion_J_per_m2": 3.23, "work_to_part_J_per_m2": 3.92, "work_to_part_before_sides_relax_J_per_m2": 4.17, "work_to_part_by_PET_MAD_J_per_m2": 3.56, "given_back_as_sides_relax_J_per_m2": {"film": 0.22, "ceramic": 0.04}, "contact_angle_degrees": 0, "metal_surface_energy_J_per_m2": 1.61, "ceramic_surface_energy_mean_of_both_faces_J_per_m2": 3.21, "first_layer_above_highest_ceramic_atom_angstrom": 2.23, "first_layer_to_nearest_ceramic_atom": {"Cu–Ti": {"least_angstrom": 2.54, "mean_angstrom": 2.62, "film_atoms": 7, "film_atoms_near_the_least": 7, "near_means_within_angstrom": 0.35}, "Cu–C": {"least_angstrom": 3.38, "mean_angstrom": 3.5, "film_atoms": 7, "film_atoms_near_the_least": 7, "near_means_within_angstrom": 0.35}, "Cu–Si": {"least_angstrom": 8.93, "mean_angstrom": 9.12, "film_atoms": 7, "film_atoms_near_the_least": 7, "near_means_within_angstrom": 0.35}, "Zn–Ti": {"least_angstrom": 2.61, "mean_angstrom": 2.69, "film_atoms": 7, "film_atoms_near_the_least": 7, "near_means_within_angstrom": 0.35}, "Zn–C": {"least_angstrom": 3.34, "mean_angstrom": 3.49, "film_atoms": 7, "film_atoms_near_the_least": 7, "near_means_within_angstrom": 0.35}, "Zn–Si": {"least_angstrom": 8.97, "mean_angstrom": 9.1, "film_atoms": 7, "film_atoms_near_the_least": 7, "near_means_within_angstrom": 0.35}}, "in_the_top_angstrom_of_a_cell_of_the_bare_face": "1 Ti", "area_angstrom2": 89.3, "film_principal_strains": [0.0671, 0.0007], "angle_as_laid_between_film_shortest_in_plane_bond_and_face_shortest_repeat_degrees": 17.5, "k_mesh": [5, 2, 1], "crystals": ["Ti₃SiC₂ is indexed in P63/mmc, with a = 3.062 Å, c = 17.650 Å, as DFT relaxed it. It started from the Crystallography Open Database's entry 9009647, which PET-MAD relaxed first.", "CuZn is indexed in Pm-3m, with a = 2.906 Å, as DFT relaxed it. It started from the Crystallography Open Database's entry 9008814, which PET-MAD relaxed first."], "structure_relaxed_by_PET_MAD": {"cell_angstrom": [[4.592, -2.651, 0.0], [10.715, 13.257, 0.0], [0.0, 0.0, 35.156]], "elements": ["Ti", "Ti", "Ti", "Ti", "Ti", "Ti", "Ti", "Ti", "Ti", "Ti", "Ti", "C", "C", "C", "C", "C", "C", "C", "C", "C", "C", "C", "Ti", "Ti", "Ti", "Ti", "Ti", "Ti", "Ti", "Ti", "Ti", "Ti", "Ti", "C", "C", "C", "C", "C", "C", "C", "C", "C", "C", "C", "Ti", "Ti", "Ti", "Ti", "Ti", "Ti", "Ti", "Ti", "Ti", "Ti", "Ti", "Si", "Si", "Si", "Si", "Si", "Si", "Si", "Si", "Si", "Si", "Si", "Ti", "Ti", "Ti", "Ti", "Ti", "Ti", "Ti", "Ti", "Ti", "Ti", "Ti", "C", "C", "C", "C", "C", "C", "C", "C", "C", "C", "C", "Ti", "Ti", "Ti", "Ti", "Ti", "Ti", "Ti", "Ti", "Ti", "Ti", "Ti", "C", "C", "C", "C", "C", "C", "C", "C", "C", "C", "C", "Ti", "Ti", "Ti", "Ti", "Ti", "Ti", "Ti", "Ti", "Ti", "Ti", "Ti", "Si", "Si", "Si", "Si", "Si", "Si", "Si", "Si", "Si", "Si", "Si", "Zn", "Zn", "Zn", "Zn", "Zn", "Zn", "Zn", "Cu", "Cu", "Cu", "Cu", "Cu", "Cu", "Cu", "Zn", "Zn", "Zn", "Zn", "Zn", "Zn", "Zn", "Cu", "Cu", "Cu", "Cu", "Cu", "Cu", "Cu", "Zn", "Zn", "Zn", "Zn", "Zn", "Zn", "Zn", "Cu", "Cu", "Cu", "Cu", "Cu", "Cu", "Cu", "Zn", "Zn", "Zn", "Zn", "Zn", "Zn", "Zn", "Cu", "Cu", "Cu", "Cu", "Cu", "Cu", "Cu"], "positions_angstrom": [[10.747, 6.164, 21.262], [9.159, 8.825, 21.262], [9.173, 3.527, 21.266], [7.666, 6.16, 21.288], [3.004, 3.513, 21.259], [6.088, 3.576, 21.285], [1.564, 0.88, 21.263], [4.607, 0.841, 21.228], [12.232, 8.884, 21.244], [10.703, 11.513, 21.244], [13.766, 11.455, 21.266], [12.248, 7.078, 20.196], [10.692, 9.728, 20.188], [6.128, 7.054, 20.205], [9.192, 7.058, 20.209], [4.56, 4.412, 20.197], [7.641, 4.408, 20.194], [3.066, 1.758, 20.17], [6.104, 1.785, 20.194], [13.765, 9.723, 20.156], [12.246, 12.371, 20.184], [4.594, -0.912, 20.184], [9.175, 10.603, 18.885], [12.234, 10.608, 18.88], [7.655, 7.946, 18.901], [10.712, 7.949, 18.894], [6.117, 5.297, 18.906], [9.181, 5.297, 18.9], [4.582, 2.651, 18.892], [7.642, 2.653, 18.901], [10.712, 13.257, 18.88], [3.058, -0.011, 18.882], [6.119, -0.007, 18.882], [10.712, 6.179, 17.602], [9.179, 8.83, 17.595], [9.179, 3.532, 17.601], [7.649, 6.18, 17.604], [3.054, 3.534, 17.592], [6.116, 3.534, 17.596], [1.528, 0.879, 17.585], [4.588, 0.88, 17.588], [12.237, 8.834, 17.588], [10.708, 11.485, 17.582], [13.771, 11.484, 17.584], [12.238, 7.064, 16.491], [10.707, 9.717, 16.484], [6.118, 7.066, 16.499], [9.18, 7.064, 16.497], [4.587, 4.421, 16.493], [7.649, 4.418, 16.495], [3.058, 1.767, 16.485], [6.118, 1.769, 16.489], [13.769, 9.718, 16.482], [12.241, 12.371, 16.48], [4.589, -0.885, 16.482], [9.174, 10.599, 14.454], [12.242, 10.601, 14.452], [7.65, 7.944, 14.459], [10.71, 7.946, 14.456], [6.123, 5.306, 14.458], [9.182, 5.3, 14.459], [4.588, 2.656, 14.456], [7.653, 2.651, 14.457], [-0.006, 0.001, 14.452], [3.06, -0.001, 14.453], [6.124, 0.004, 14.454], [12.246, 7.07, 12.421], [10.715, 9.722, 12.421], [6.123, 7.07, 12.421], [9.185, 7.07, 12.421], [4.592, 4.419, 12.421], [7.654, 4.419, 12.421], [3.062, 1.768, 12.421], [6.123, 1.768, 12.421], [13.777, 9.722, 12.421], [1.531, -0.884, 12.421], [4.592, -0.884, 12.421], [10.715, 6.186, 11.312], [9.184, 8.838, 11.312], [9.184, 3.535, 11.312], [7.654, 6.186, 11.312], [3.062, 3.535, 11.312], [6.123, 3.535, 11.312], [1.531, 0.884, 11.312], [4.592, 0.884, 11.312], [12.246, 8.838, 11.312], [10.715, 11.489, 11.312], [13.777, 11.489, 11.312], [9.185, 10.605, 10.032], [12.246, 10.605, 10.032], [7.654, 7.954, 10.032], [10.715, 7.954, 10.032], [6.123, 5.303, 10.032], [9.185, 5.303, 10.032], [4.592, 2.651, 10.032], [7.654, 2.651, 10.032], [0.0, -0.0, 10.032], [3.062, -0.0, 10.032], [6.123, -0.0, 10.032], [12.246, 7.07, 8.748], [10.715, 9.721, 8.748], [6.123, 7.07, 8.748], [9.184, 7.07, 8.748], [4.592, 4.419, 8.748], [7.654, 4.419, 8.748], [3.062, 1.767, 8.748], [6.123, 1.767, 8.748], [13.777, 9.721, 8.748], [12.246, 12.373, 8.748], [4.592, -0.884, 8.748], [10.715, 6.186, 7.644], [9.184, 8.838, 7.644], [9.184, 3.535, 7.644], [7.654, 6.186, 7.644], [3.061, 3.535, 7.644], [6.123, 3.535, 7.644], [1.53, 0.884, 7.644], [4.592, 0.884, 7.644], [12.246, 8.838, 7.644], [10.715, 11.489, 7.644], [13.777, 11.489, 7.644], [9.183, 10.604, 5.5], [12.244, 10.604, 5.5], [7.652, 7.952, 5.5], [10.714, 7.952, 5.5], [6.121, 5.301, 5.5], [9.183, 5.301, 5.5], [4.591, 2.65, 5.5], [7.652, 2.65, 5.5], [15.306, 10.604, 5.5], [3.06, -0.002, 5.5], [6.122, -0.002, 5.5], [15.406, 11.078, 23.544], [16.548, 8.062, 23.471], [19.453, 14.902, 23.59], [18.957, 12.363, 23.498], [23.022, 18.38, 23.516], [23.179, 14.934, 23.561], [27.071, 18.253, 23.587], [17.91, 10.149, 23.566], [13.882, 9.131, 23.49], [21.446, 13.047, 23.641], [16.594, 13.244, 23.428], [24.934, 16.687, 23.586], [21.259, 16.613, 23.525], [25.191, 19.951, 23.655], [17.367, 11.618, 25.545], [18.24, 8.337, 25.538], [21.334, 14.908, 25.536], [21.87, 11.716, 25.627], [25.044, 18.288, 25.572], [20.839, 17.912, 25.609], [24.615, 21.275, 25.674], [15.913, 9.535, 25.501], [26.975, 19.975, 25.609], [19.611, 13.142, 25.692], [19.686, 10.398, 25.451], [23.141, 16.636, 25.545], [18.995, 16.204, 25.655], [22.718, 19.584, 25.692], [15.534, 11.262, 27.601], [15.972, 8.232, 27.601], [19.252, 14.671, 27.601], [19.69, 11.641, 27.601], [22.97, 18.08, 27.601], [23.407, 15.05, 27.601], [27.125, 18.458, 27.601], [17.831, 9.936, 27.601], [13.676, 9.557, 27.601], [21.548, 13.345, 27.601], [17.393, 12.966, 27.601], [25.266, 16.754, 27.601], [21.111, 16.375, 27.601], [24.828, 19.784, 27.601], [17.612, 11.451, 29.656], [18.049, 8.421, 29.656], [21.33, 14.86, 29.656], [21.767, 11.83, 29.656], [25.047, 18.269, 29.656], [20.892, 17.89, 29.656], [24.61, 21.299, 29.656], [15.753, 9.747, 29.656], [26.906, 19.974, 29.656], [19.471, 13.156, 29.656], [19.908, 10.126, 29.656], [23.188, 16.565, 29.656], [19.033, 16.186, 29.656], [22.751, 19.595, 29.656]]}, "structure_relaxed_by_DFT": {"cell_angstrom": [[4.592, -2.651, 0.0], [10.715, 13.257, 0.0], [0.0, 0.0, 35.156]], "elements": ["Ti", "Ti", "Ti", "Ti", "Ti", "Ti", "Ti", "Ti", "Ti", "Ti", "Ti", "C", "C", "C", "C", "C", "C", "C", "C", "C", "C", "C", "Ti", "Ti", "Ti", "Ti", "Ti", "Ti", "Ti", "Ti", "Ti", "Ti", "Ti", "C", "C", "C", "C", "C", "C", "C", "C", "C", "C", "C", "Ti", "Ti", "Ti", "Ti", "Ti", "Ti", "Ti", "Ti", "Ti", "Ti", "Ti", "Si", "Si", "Si", "Si", "Si", "Si", "Si", "Si", "Si", "Si", "Si", "Ti", "Ti", "Ti", "Ti", "Ti", "Ti", "Ti", "Ti", "Ti", "Ti", "Ti", "C", "C", "C", "C", "C", "C", "C", "C", "C", "C", "C", "Ti", "Ti", "Ti", "Ti", "Ti", "Ti", "Ti", "Ti", "Ti", "Ti", "Ti", "C", "C", "C", "C", "C", "C", "C", "C", "C", "C", "C", "Ti", "Ti", "Ti", "Ti", "Ti", "Ti", "Ti", "Ti", "Ti", "Ti", "Ti", "Si", "Si", "Si", "Si", "Si", "Si", "Si", "Si", "Si", "Si", "Si", "Zn", "Zn", "Zn", "Zn", "Zn", "Zn", "Zn", "Cu", "Cu", "Cu", "Cu", "Cu", "Cu", "Cu", "Zn", "Zn", "Zn", "Zn", "Zn", "Zn", "Zn", "Cu", "Cu", "Cu", "Cu", "Cu", "Cu", "Cu", "Zn", "Zn", "Zn", "Zn", "Zn", "Zn", "Zn", "Cu", "Cu", "Cu", "Cu", "Cu", "Cu", "Cu", "Zn", "Zn", "Zn", "Zn", "Zn", "Zn", "Zn", "Cu", "Cu", "Cu", "Cu", "Cu", "Cu", "Cu"], "positions_angstrom": [[10.754, 6.174, 21.251], [9.165, 8.826, 21.255], [9.17, 3.539, 21.242], [7.658, 6.169, 21.261], [3.004, 3.518, 21.237], [6.09, 3.599, 21.269], [1.573, 0.884, 21.244], [4.608, 0.842, 21.22], [12.251, 8.883, 21.227], [10.717, 11.518, 21.236], [13.78, 11.462, 21.252], [12.256, 7.08, 20.175], [10.705, 9.732, 20.176], [6.122, 7.07, 20.18], [9.198, 7.064, 20.19], [4.562, 4.426, 20.174], [7.64, 4.422, 20.164], [3.07, 1.764, 20.15], [6.106, 1.79, 20.182], [13.781, 9.727, 20.143], [12.257, 12.372, 20.162], [4.602, -0.9, 20.16], [9.186, 10.607, 18.872], [12.246, 10.612, 18.858], [7.658, 7.951, 18.873], [10.714, 7.957, 18.877], [6.113, 5.311, 18.874], [9.185, 5.305, 18.877], [4.587, 2.659, 18.875], [7.637, 2.66, 18.878], [10.722, 13.258, 18.861], [3.066, -0.007, 18.863], [6.122, -0.003, 18.854], [10.716, 6.188, 17.606], [9.184, 8.836, 17.601], [9.179, 3.54, 17.602], [7.651, 6.19, 17.607], [3.056, 3.541, 17.597], [6.116, 3.542, 17.599], [1.533, 0.886, 17.591], [4.593, 0.888, 17.591], [12.245, 8.839, 17.596], [10.716, 11.488, 17.589], [13.778, 11.488, 17.589], [12.245, 7.069, 16.5], [10.714, 9.718, 16.496], [6.122, 7.072, 16.5], [9.183, 7.068, 16.5], [4.586, 4.426, 16.499], [7.65, 4.426, 16.5], [3.063, 1.772, 16.49], [6.121, 1.774, 16.495], [13.776, 9.721, 16.488], [12.248, 12.376, 16.489], [4.592, -0.883, 16.488], [9.191, 10.598, 14.451], [12.237, 10.609, 14.449], [7.656, 7.965, 14.454], [10.709, 7.947, 14.452], [6.112, 5.299, 14.453], [9.192, 5.297, 14.454], [4.604, 2.653, 14.451], [7.653, 2.67, 14.452], [0.008, -0.005, 14.448], [3.062, 0.009, 14.448], [6.115, -0.002, 14.449], [12.246, 7.07, 12.421], [10.715, 9.722, 12.421], [6.123, 7.07, 12.421], [9.185, 7.07, 12.421], [4.592, 4.419, 12.421], [7.654, 4.419, 12.421], [3.062, 1.768, 12.421], [6.123, 1.768, 12.421], [13.777, 9.722, 12.421], [1.531, -0.884, 12.421], [4.592, -0.884, 12.421], [10.715, 6.186, 11.312], [9.184, 8.838, 11.312], [9.184, 3.535, 11.312], [7.654, 6.186, 11.312], [3.062, 3.535, 11.312], [6.123, 3.535, 11.312], [1.531, 0.884, 11.312], [4.592, 0.884, 11.312], [12.246, 8.838, 11.312], [10.715, 11.489, 11.312], [13.777, 11.489, 11.312], [9.185, 10.605, 10.032], [12.246, 10.605, 10.032], [7.654, 7.954, 10.032], [10.715, 7.954, 10.032], [6.123, 5.303, 10.032], [9.185, 5.303, 10.032], [4.592, 2.651, 10.032], [7.654, 2.651, 10.032], [0.0, -0.0, 10.032], [3.062, -0.0, 10.032], [6.123, -0.0, 10.032], [12.246, 7.07, 8.748], [10.715, 9.721, 8.748], [6.123, 7.07, 8.748], [9.184, 7.07, 8.748], [4.592, 4.419, 8.748], [7.654, 4.419, 8.748], [3.062, 1.767, 8.748], [6.123, 1.767, 8.748], [13.777, 9.721, 8.748], [12.246, 12.373, 8.748], [4.592, -0.884, 8.748], [10.715, 6.186, 7.644], [9.184, 8.838, 7.644], [9.184, 3.535, 7.644], [7.654, 6.186, 7.644], [3.061, 3.535, 7.644], [6.123, 3.535, 7.644], [1.53, 0.884, 7.644], [4.592, 0.884, 7.644], [12.246, 8.838, 7.644], [10.715, 11.489, 7.644], [13.777, 11.489, 7.644], [9.183, 10.604, 5.5], [12.244, 10.604, 5.5], [7.652, 7.952, 5.5], [10.714, 7.952, 5.5], [6.121, 5.301, 5.5], [9.183, 5.301, 5.5], [4.591, 2.65, 5.5], [7.652, 2.65, 5.5], [15.306, 10.604, 5.5], [3.06, -0.002, 5.5], [6.122, -0.002, 5.5], [15.405, 11.076, 23.498], [16.597, 8.069, 23.417], [19.446, 14.92, 23.538], [18.922, 12.375, 23.452], [23.028, 18.37, 23.468], [23.148, 14.903, 23.496], [27.07, 18.237, 23.548], [17.916, 10.164, 23.513], [13.894, 9.143, 23.474], [21.403, 13.018, 23.588], [16.599, 13.228, 23.374], [24.897, 16.632, 23.535], [21.269, 16.59, 23.483], [25.245, 19.994, 23.614], [17.346, 11.613, 25.486], [18.233, 8.355, 25.484], [21.346, 14.882, 25.48], [21.884, 11.718, 25.565], [25.047, 18.281, 25.486], [20.849, 17.91, 25.547], [24.604, 21.266, 25.626], [15.894, 9.519, 25.425], [26.986, 19.961, 25.542], [19.596, 13.143, 25.631], [19.678, 10.42, 25.382], [23.138, 16.626, 25.486], [19.026, 16.214, 25.601], [22.722, 19.572, 25.629], [15.537, 11.261, 27.526], [15.974, 8.231, 27.526], [19.255, 14.67, 27.526], [19.692, 11.64, 27.526], [22.972, 18.079, 27.526], [23.41, 15.048, 27.526], [27.127, 18.457, 27.526], [17.833, 9.935, 27.526], [13.678, 9.556, 27.526], [21.551, 13.344, 27.526], [17.396, 12.965, 27.526], [25.268, 16.753, 27.526], [21.113, 16.374, 27.526], [24.831, 19.783, 27.526], [17.614, 11.45, 29.581], [18.052, 8.42, 29.581], [21.332, 14.859, 29.581], [21.77, 11.829, 29.581], [25.05, 18.268, 29.581], [20.895, 17.889, 29.581], [24.612, 21.298, 29.581], [15.756, 9.746, 29.581], [26.908, 19.972, 29.581], [19.473, 13.155, 29.581], [19.911, 10.124, 29.581], [23.191, 16.564, 29.581], [19.036, 16.185, 29.581], [22.754, 19.594, 29.581]]}, "work_of_adhesion_is_capped": "The calculated work to part is larger than the metal's own work of cohesion, so the work of adhesion is the latter. The work to part is the interface's, and a margin of under about 0.1 J/m² doesn't settle which would break first.", "notes_on_the_results": {"known_limit": "The work to part is the strained film's, while the metal's surface energy is the unstrained one. The contact angle, the cap on the work of adhesion and any interface energy therefore mix the two, and may be biased where the strain changes the film's area by over 5%, as it does in this cell. The size of that bias wasn't calculated. "}, "run_times": ["search of a film's placings with PET-MAD (188 atoms): 192 s on 16 vCPUs (AMD EPYC).", "r²SCAN+rVV10 relaxation of a slab, 5 runs (56 to 188 atoms): 294 to 932 s each on 16 vCPUs (AMD EPYC, Intel Xeon)."]}